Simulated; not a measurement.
{"formula": "CeUZn2Sb2O2", "space_group": "P4mm", "property": "electric field gradients and quadrupole couplings", "method": {"name": "r²SCAN", "program": "dft", "known_error": "In our tests on 74 crystals, none a known magnet or with a U, 83 quadrupole couplings lay typically 10% from the measured ones, but small ones can be far off, and in four salts with nearly degenerate d orbitals Fe's Mössbauer splittings were mostly 1.6 to 3 times too large."}, "notes": ["The gradients are for atoms at rest. Vzz is the tensor's principal value of largest size. A coupling is the size of eQVzz/h, for the isotope's tabulated quadrupole moment Q (Stone, IAEA, INDC(NDS)-0833, 2021). A site's number counts its element's sites in the structure's order.", "Spin–orbit coupling is left out, which can move the gradients at and beside Ce, U and Sb. In our tests it moved some heavy elements' by next to nothing, and Bi's in Bi₂Se₃ by over half.", "The remaining notes are on the crystal's structure and ground state.", "r²SCAN leaves the 4f electron of trivalent Ce at the Fermi level, which can make an insulator a metal. A partly filled 4f shell has several states in r²SCAN, and a calculation can end in one that is up to 0.1 eV per atom above the lowest.", "A partly filled 5f shell has several states in r²SCAN, and a calculation can end in one that is up to 0.1 eV per atom above the lowest, with another gap and another ranking of the magnetic orders. In our tests, r²SCAN's volumes for metals with moments on uranium ran from 4% too small to 7% too large.", "DFT can miss strong correlation in the 5f bands of uranium, so the real states at the Fermi level may be quite different.", "r²SCAN can give a metal moments that are too large, or that the real one lacks, and can choose the wrong order."], "caution": "Some of these results are doubtful; see the notes after them.", "structure": {"cell": {"a": 4.15, "c": 9.578}, "sites": [["Ce", "1a", 0, 0, 0], ["U", "1b", 0.5, 0.5, 0.2446], ["Zn", "2c", 0.5, 0, 0.6232], ["Sb", "1a", 0, 0, 0.4418], ["Sb", "1b", 0.5, 0.5, 0.8066], ["O", "2c", 0.5, 0, 0.1275]], "relaxed_in": "r²SCAN", "starting_structure": "a calculated one from the Open Quantum Materials Database"}, "values": {"sites": {"Ce": {"Vzz_1e21_V_per_m2": null}, "U": {"Vzz_1e21_V_per_m2": null}, "Zn": {"Vzz_1e21_V_per_m2": -1.03, "asymmetry": 0.59, "isotope": "67Zn", "quadrupole_coupling_size_MHz": 3.03, "highest_NQR_line_MHz": 0.857}, "Sb1": {"Vzz_1e21_V_per_m2": 5.53, "asymmetry": 0.03, "Vzz_axis": "at 51° to its shortest bond (to Zn)", "isotope": "121Sb", "quadrupole_coupling_size_MHz": 72.6, "highest_NQR_line_MHz": 21.8}, "Sb2": {"Vzz_1e21_V_per_m2": 5.6, "asymmetry": 0.03, "Vzz_axis": "at 50° to its shortest bond (to Zn)", "isotope": "121Sb", "quadrupole_coupling_size_MHz": 73.6, "highest_NQR_line_MHz": 22.1}, "O": {"Vzz_1e21_V_per_m2": null}}}, "ground_state": {"method": "r²SCAN", "program": "dft", "energy_above_hull_meV_per_atom": 50, "magnetic_order": "ferromagnetic", "kind_of_order_is_decided_in_this_method": false}, "notes_on_the_results": {"notes": ["In 10²¹ V/m², Vzz comes out as +8.42 (asymmetry 0.29) at Ce and +32.3 (asymmetry 0.03) at U. That isn't given as a value, since the f shell may be partly filled, and this calculation can't be relied on for which of its orbitals are filled.", "In 10²¹ V/m², Vzz comes out as −0.49 (asymmetry 0.79) at O. That isn't given as a value, since it changes much with the k-points.", "At Sb1, a coarser mesh of k-points changes the gradient by 9%.", "At Sb2, a coarser mesh of k-points changes the gradient by 6%.", "By Löwdin's projections, Sb1's p orbital along the axis of Vzz holds 1.42 electrons, and the two across it 1.44 each on average; Sb2's p orbital along the axis of Vzz holds 1.44 electrons, and the two across it 1.46 each on average. These counts move charge from anions to cations, so they compare only between sites with like neighbours, and to about 0.03 electron. In our tests an imbalance of under 0.2 electron followed the gradient poorly.", "At Zn, a coarser mesh of k-points may change the gradient by up to a quarter, or by 0.04 × 10²¹ V/m² where it is small.", "The gradients are those of the magnetic state, whose order, uneven filling of the orbitals or slight distortion can give a site a gradient or an asymmetry that the structure's symmetry forbids. Where it makes a site's atoms differ, the largest is given. Vzz runs from +6.95 to +8.42 at Ce and from −0.49 to +0.39 at O. An NQR line leaves out the hyperfine field of that order, which would split it.", "The remaining notes are on the crystal's structure and ground state.", "The ground state's moments on uranium are the spins alone, without the orbital moments that spin–orbit coupling brings. The real moments on uranium, and their order, may be quite different, and in many such metals they vanish.", "The magnetic order is undecided, since an order that lay near or below parallel spins in rougher runs has no final run on this structure.", "A distortion to a lower symmetry strains the crystal by up to 0.5% and shifts atoms by up to 0.04 Å, which is averaged out in the structure that is given.", "The ground state's bands, in r²SCAN, touch or overlap only slightly, and that functional can close a real gap.", "Spin–orbit coupling takes the ground state's density of states at the Fermi level from 0.07 to 0.09 per eV per atom."]}, "run_times": {"this_property": ["r²SCAN single point with electric field gradients, with its SCF unconverged, 2 runs (16 atoms, 600 k-points, spin-polarised): 31 to 49 min each on 16 vCPUs (Intel Xeon).", "r²SCAN single point with electric field gradients (16 atoms, 600 k-points, spin-polarised): 31 min on 32 vCPUs (Intel Xeon).", "r²SCAN single point with electric field gradients (16 atoms, 280 k-points, spin-polarised): 34 min on 16 vCPUs (Intel Xeon).", "r²SCAN single point (16 atoms, 280 k-points, spin-polarised): 18 min on 16 vCPUs (AMD EPYC).", "Together these used 51 vCPU-hours."]}}